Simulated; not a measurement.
{"material": "amorphous SiO₂/largely crystalline HfO₂ with an oxide layer of 75% Sm and 25% P", "family": "dipole layers between amorphous silica and largely crystalline hafnia", "design": {"dopant": "Sm", "codopant": "P", "share": 25}, "added_cations_1e14_per_cm2": {"P": 1.81, "Sm": 5.44}, "method": "Learned potentials made this structure. NEP89 quenched the two films, and PET-MAD relaxed them, and then, with every mass set to 25 u, melted the middle of the stack at 5000 K, held it at 3200 K for 4.5 ps, cooled it to 1400 K in 9 ps and then to 100 K, and relaxed it. r²SCAN in our DFT code at 500 eV (PAW, Γ point, dipole correction) then relaxed it for up to 12 steps, towards 0.12 eV/Å. Atoms tagged 0 stayed where the potentials put them, and those tagged 2 moved as one body. The undoped stacks' and crystalline oxides' values were calculated beforehand in our DFT code, with the same PAW files. A threshold shift is the vacuum step of a blank, which is the same stack with a layer of HfO₂, less this stack's. The learned potential is poor for open 4f shells, so it melted Y in place of Sm, and only the DFT relaxation tells the two apart. There Sm is trivalent, with its 4f electrons held in the core, so their levels are left out of the gap. In trials with P alone, no chain of bonds joined the silica to the hafnia in 3 of 16 cells. The shift of such a cell is that of two separate faces with the oxide between them, and not of a bonded gate stack.", "check_against_measurements": "This method missed its check: for six elements, differences between mean shifts were 0.32 V off, where 0.25 was allowed and predicting no change gives 0.44. That supports a large change's direction, and not its size. The other quantities are unchecked. No measured shift was compared for P. No measured shift was compared for Sm.", "limits": "There is no silicon channel, gate metal or fixed charge, and the layer was put at the interface by hand. The potentials have no explicit long-range electrostatics. PET-MAD's energies favour large dipoles more than r²SCAN's do, so it probably exaggerates differences between layers. The slab's free faces can set its gap. The melt's height is fixed by an assumed volume for each oxide, which the added thickness mostly repeats.", "note": "This is one small glass. Its step scatters from glass to glass by 0.6 to 1.2 V, depending on the layer, so only the mean of many is a prediction. A state's shares are as our DFT code divides it among the atoms, and another division would give other shares.", "caution": "Some of these results are doubtful; see the notes after them.", "zero_of_the_shifts": "The blank only adds HfO₂ to HfO₂, which should shift nothing, yet its vacuum step lies 0.26 ± 0.05 V from that of the stack with no layer, for an unknown cause. So the zero of these shifts is unsure by about that much, and those from the blank were mostly more negative than the measured ones.", "threshold_shift_of_all_cells_V": {"mean": -0.531, "standard_error": 0.08, "cells": 126, "mean_from_the_stack_with_no_layer": -0.278}, "r2SCAN": {"vacuum_step_hafnia_less_silica_eV": 0.003, "slab_gap_eV": 3.899, "highest_filled_state_shares": {"O": 0.93, "Si": 0.0, "Hf": 0.02, "Sm": 0.04, "P": 0.0}, "lowest_empty_state_shares": {"O": 0.67, "Si": 0.32, "Hf": 0.0, "Sm": 0.01, "P": 0.0}, "threshold_shift_V": -1.418, "largest_force_left_eV_per_angstrom": 0.093, "dopants": {"P": {"effective_coordination_number": 3.88, "oxygen_bond_angstrom": 1.542, "share_of_its_oxygens_on_Si": 0.12, "share_of_its_oxygens_on_Hf": 0.38}, "Sm": {"effective_coordination_number": 5.45, "oxygen_bond_angstrom": 2.309, "share_of_its_oxygens_on_Si": 0.46, "share_of_its_oxygens_on_Hf": 0.46}}, "Si_O_Si_bridges": 42, "oxygens_on_one_Si": 12, "O_O_bonds": 0}, "structure_from_the_learned_potentials": {"cell_angstrom": [10.5, 10.5, 29.0], "elements": "O O O O O Si Si O Si Si Si O Si Si O O O Si O Si Si O O Si Si Si O O O O O Si O O O O O O O O Si O O O Si O O O O O O O O Si O O O Si Si O Si Si Si O Si O Si O O O O O Hf O O O Hf O Hf O O O O O O O Hf O O O Hf Hf O O O O Hf O O O O O O Hf Hf O Hf O Hf O O Hf O O Hf Hf O O Hf O Hf O Hf O Hf O Hf O O Hf O Hf O O Hf O O O O O O O Hf Hf O Sm O O O P Sm O O O O O Sm Sm Sm O O O Sm P O O", "tags": "1010110000001111001011010011000100110011101000010101110010110100101101102112222212121122122122212121111111122221112221122112111222121212212112111111111111111111111111", "positions_angstrom": [[9.509, 6.828, 14.31], [6.463, 9.793, 5.019], [10.23, 6.171, 16.663], [7.145, 3.904, 5.4], [6.459, 3.161, 10.966], [9.497, 0.772, 8.827], [5.062, 9.721, 5.857], [4.737, 3.018, 5.943], [2.286, 0.317, 5.937], [1.471, 7.931, 7.206], [6.609, 5.971, 8.292], [3.157, 4.156, 7.673], [1.598, 6.907, 10.425], [10.365, 5.68, 15.13], [1.623, 8.224, 9.042], [4.546, 2.094, 13.165], [5.326, 6.929, 7.918], [5.747, 4.28, 6.135], [2.66, 7.245, 11.597], [3.699, 2.698, 7.133], [1.533, 9.839, 9.848], [4.591, 1.465, 10.862], [3.79, 0.089, 5.301], [5.809, 1.931, 11.982], [8.681, 3.822, 5.968], [6.807, 9.943, 8.286], [10.468, 10.172, 9.586], [4.616, 8.924, 11.449], [4.597, 8.189, 5.747], [6.177, 4.528, 7.686], [0.676, 4.201, 8.312], [3.6, 1.694, 9.672], [8.748, 3.639, 7.588], [8.982, 10.395, 5.08], [10.122, 1.228, 14.329], [6.759, 5.701, 9.892], [1.889, 9.407, 6.648], [8.011, 6.479, 7.572], [9.927, 2.164, 9.496], [7.882, 0.579, 8.875], [2.163, 4.229, 8.946], [4.516, 2.015, 8.352], [6.954, 2.202, 13.251], [9.978, 0.842, 7.296], [9.97, 1.032, 5.68], [5.452, 10.163, 7.396], [8.366, 7.775, 5.257], [2.55, 2.962, 9.887], [2.732, 6.909, 6.954], [5.123, 1.695, 15.721], [0.962, 0.732, 5.073], [5.268, 4.167, 14.846], [2.613, 0.397, 9.305], [3.18, 8.707, 12.11], [9.45, 2.54, 5.321], [2.49, 1.681, 6.81], [7.741, 5.072, 12.321], [7.912, 9.303, 5.598], [6.197, 9.305, 11.265], [7.367, 8.369, 11.811], [9.066, 6.73, 6.312], [7.405, 4.477, 10.84], [4.341, 6.862, 6.608], [4.889, 5.607, 5.703], [4.475, 2.758, 14.656], [9.337, 5.275, 5.63], [9.707, 3.647, 8.887], [6.383, 0.282, 11.988], [0.046, 7.358, 6.642], [2.267, 5.652, 9.685], [8.894, 4.367, 10.09], [7.828, 9.237, 7.232], [9.591, 9.416, 22.441], [6.638, 9.385, 20.082], [3.257, 8.948, 13.734], [0.204, 0.667, 22.162], [6.922, 7.666, 23.532], [5.771, 2.416, 23.971], [4.332, 2.415, 22.452], [2.963, 9.408, 23.914], [3.887, 9.443, 20.209], [0.519, 5.917, 23.977], [9.877, 4.069, 18.586], [5.772, 5.92, 23.971], [4.482, 0.806, 18.307], [9.368, 2.318, 20.341], [6.923, 4.167, 23.537], [2.962, 5.911, 23.925], [4.206, 7.699, 18.274], [0.204, 4.165, 22.165], [9.588, 2.417, 22.444], [3.052, 7.499, 19.833], [2.926, 0.665, 21.966], [5.451, 4.165, 22.155], [2.963, 2.407, 23.93], [1.39, 7.848, 18.756], [9.59, 5.917, 22.44], [1.631, 5.794, 20.242], [0.519, 2.414, 23.981], [0.358, 2.055, 16.727], [6.971, 8.156, 17.943], [9.284, 9.372, 20.265], [9.343, 0.657, 18.358], [6.169, 1.967, 17.5], [0.308, 5.952, 18.685], [4.599, 9.445, 15.998], [0.062, 9.346, 18.575], [5.453, 7.663, 22.146], [4.334, 5.913, 22.451], [2.929, 7.653, 21.965], [8.21, 2.42, 23.909], [7.848, 7.676, 19.744], [6.926, 2.313, 19.553], [1.85, 2.644, 19.674], [1.671, 7.662, 23.55], [1.67, 4.162, 23.557], [8.179, 4.166, 21.952], [4.196, 2.6, 20.361], [5.327, 9.31, 18.312], [8.179, 0.671, 21.952], [6.92, 0.667, 23.535], [4.225, 5.89, 20.352], [3.169, 0.932, 19.814], [8.21, 9.417, 23.902], [3.014, 4.342, 19.781], [1.402, 0.284, 19.02], [7.869, 0.534, 19.818], [2.927, 4.154, 21.973], [0.52, 9.414, 23.978], [4.336, 9.413, 22.443], [10.222, 9.368, 16.649], [1.672, 0.663, 23.553], [9.577, 4.266, 14.84], [0.207, 7.667, 22.156], [8.229, 4.0, 19.771], [5.771, 9.416, 23.964], [8.211, 5.92, 23.904], [7.668, 1.898, 15.964], [8.181, 7.664, 21.949], [9.373, 7.572, 18.464], [9.231, 5.872, 20.296], [5.449, 0.667, 22.15], [0.22, 2.173, 18.682], [9.329, 0.637, 15.974], [8.063, 9.7, 15.249], [3.342, 5.222, 16.045], [3.987, 7.095, 15.227], [2.977, 3.098, 15.143], [5.709, 8.59, 14.002], [6.457, 5.187, 17.67], [8.501, 7.812, 16.315], [7.265, 3.839, 17.678], [1.954, 9.588, 11.394], [6.914, 0.242, 17.897], [0.096, 6.904, 10.881], [6.321, 9.24, 9.627], [7.454, 3.825, 14.487], [0.832, 2.884, 14.821], [8.856, 6.974, 12.216], [6.954, 5.952, 16.457], [4.978, 4.771, 17.699], [1.394, 5.261, 14.831], [6.432, 0.254, 14.431], [4.426, 8.475, 14.811], [6.934, 5.734, 19.086], [2.158, 4.941, 17.952]]}, "structure_after_r2SCAN": {"cell_angstrom": [10.5, 10.5, 29.0], "elements": "O O O O O Si Si O Si Si Si O Si Si O O O Si O Si Si O O Si Si Si O O O O O Si O O O O O O O O Si O O O Si O O O O O O O O Si O O O Si Si O Si Si Si O Si O Si O O O O O Hf O O O Hf O Hf O O O O O O O Hf O O O Hf Hf O O O O Hf O O O O O O Hf Hf O Hf O Hf O O Hf O O Hf Hf O O Hf O Hf O Hf O Hf O Hf O O Hf O Hf O O Hf O O O O O O O Hf Hf O Sm O O O P Sm O O O O O Sm Sm Sm O O O Sm P O O", "tags": "1010110000001111001011010011000100110011101000010101110010110100101101102112222212121122122122212121111111122221112221122112111222121212212112111111111111111111111111", "positions_angstrom": [[9.675, 6.749, 13.95], [6.463, 9.793, 5.019], [10.545, 6.087, 16.25], [7.145, 3.904, 5.4], [6.376, 3.086, 10.74], [9.468, 0.774, 8.818], [5.062, 9.721, 5.857], [4.737, 3.018, 5.943], [2.286, 0.317, 5.937], [1.471, 7.931, 7.206], [6.609, 5.971, 8.292], [3.157, 4.156, 7.673], [1.624, 6.895, 10.339], [10.578, 5.598, 14.708], [1.636, 8.24, 8.978], [4.524, 2.088, 12.974], [5.326, 6.929, 7.918], [5.747, 4.28, 6.135], [2.562, 7.317, 11.572], [3.699, 2.698, 7.133], [1.485, 9.847, 9.765], [4.534, 1.326, 10.771], [3.79, 0.089, 5.301], [5.785, 1.879, 11.828], [8.681, 3.822, 5.968], [6.807, 9.943, 8.286], [10.411, 10.133, 9.53], [4.536, 8.902, 11.256], [4.597, 8.189, 5.747], [6.177, 4.528, 7.686], [0.676, 4.201, 8.312], [3.549, 1.652, 9.617], [8.748, 3.639, 7.588], [8.982, 10.395, 5.08], [10.257, 1.04, 13.839], [6.777, 5.698, 9.88], [1.889, 9.407, 6.648], [8.011, 6.479, 7.572], [9.931, 2.158, 9.485], [7.851, 0.606, 8.857], [2.17, 4.224, 8.941], [4.516, 2.015, 8.352], [6.951, 2.199, 13.021], [9.978, 0.842, 7.296], [9.97, 1.032, 5.68], [5.452, 10.163, 7.396], [8.366, 7.775, 5.257], [2.527, 2.941, 9.873], [2.732, 6.909, 6.954], [5.402, 1.94, 15.472], [0.962, 0.732, 5.073], [5.21, 4.302, 14.429], [2.54, 0.4, 9.177], [3.129, 8.794, 12.0], [9.45, 2.54, 5.321], [2.49, 1.681, 6.81], [7.631, 4.94, 12.257], [7.912, 9.303, 5.598], [6.133, 9.245, 11.182], [7.286, 8.314, 11.739], [9.066, 6.73, 6.312], [7.337, 4.384, 10.776], [4.341, 6.862, 6.608], [4.889, 5.607, 5.703], [4.536, 2.83, 14.418], [9.337, 5.275, 5.63], [9.709, 3.645, 8.884], [6.368, 0.238, 11.822], [0.046, 7.358, 6.642], [2.366, 5.645, 9.664], [8.875, 4.349, 10.082], [7.828, 9.237, 7.232], [9.852, 9.388, 22.038], [6.906, 9.356, 19.782], [3.253, 9.207, 13.567], [0.464, 0.638, 21.758], [7.183, 7.638, 23.129], [6.032, 2.388, 23.568], [4.592, 2.386, 22.048], [3.224, 9.38, 23.51], [4.132, 9.412, 19.817], [0.78, 5.889, 23.574], [10.082, 4.033, 18.156], [6.032, 5.892, 23.568], [4.727, 0.786, 17.98], [9.652, 2.28, 19.924], [7.184, 4.139, 23.134], [3.222, 5.883, 23.522], [4.464, 7.661, 17.904], [0.465, 4.136, 21.761], [9.849, 2.388, 22.041], [3.284, 7.453, 19.444], [3.186, 0.637, 21.563], [5.712, 4.136, 21.752], [3.223, 2.379, 23.527], [1.646, 7.803, 18.34], [9.85, 5.888, 22.037], [1.885, 5.764, 19.854], [0.78, 2.386, 23.578], [0.533, 2.024, 16.23], [7.177, 8.094, 17.656], [9.554, 9.341, 19.856], [9.602, 0.607, 17.94], [6.381, 1.913, 17.265], [0.564, 5.906, 18.301], [4.717, 9.642, 15.728], [0.332, 9.301, 18.144], [5.713, 7.634, 21.743], [4.595, 5.884, 22.048], [3.19, 7.624, 21.562], [8.471, 2.392, 23.506], [8.121, 7.634, 19.379], [7.216, 2.298, 19.178], [2.088, 2.616, 19.229], [1.932, 7.634, 23.147], [1.93, 4.133, 23.154], [8.44, 4.138, 21.549], [4.44, 2.572, 19.953], [5.562, 9.29, 18.082], [8.44, 0.642, 21.549], [7.18, 0.639, 23.131], [4.472, 5.863, 19.962], [3.363, 0.921, 19.432], [8.471, 9.389, 23.499], [3.293, 4.298, 19.373], [1.656, 0.265, 18.546], [8.168, 0.482, 19.438], [3.187, 4.126, 21.57], [0.781, 9.386, 23.575], [4.597, 9.385, 22.04], [10.49, 9.301, 16.235], [1.932, 0.634, 23.149], [9.753, 4.202, 14.46], [0.468, 7.639, 21.753], [8.509, 3.968, 19.396], [6.032, 9.388, 23.561], [8.472, 5.892, 23.501], [7.91, 1.752, 15.685], [8.442, 7.636, 21.546], [9.628, 7.524, 18.072], [9.479, 5.834, 19.9], [5.71, 0.638, 21.746], [0.464, 2.142, 18.196], [9.576, 0.536, 15.556], [8.27, 9.609, 14.887], [3.434, 5.286, 15.685], [3.79, 7.352, 15.076], [3.07, 3.019, 15.019], [5.653, 8.543, 13.77], [6.56, 5.117, 17.36], [8.687, 7.714, 15.941], [7.42, 3.812, 17.176], [1.906, 9.67, 11.304], [7.136, 0.167, 17.594], [0.09, 6.816, 10.577], [6.344, 9.148, 9.558], [7.518, 3.766, 14.458], [1.021, 2.764, 14.187], [8.802, 6.843, 11.922], [6.909, 5.93, 16.127], [5.107, 4.632, 17.496], [1.572, 5.225, 14.255], [6.541, 0.212, 14.25], [4.396, 8.633, 14.612], [7.155, 5.636, 18.728], [2.324, 4.878, 17.604]]}, "notes_on_the_results": {"known_limit": "Where our DFT code holds a lanthanide's 4f shell in the core, it uses pslibrary's PAW files with an added f projector. That projector was set by agreement with VASP, so a repeat in VASP isn't wholly independent. "}, "run_times": ["melt and quench of 2 cells with the learned potential PET-MAD, 64 runs (166 atoms): 2,978 to 6,451 s each on 4 vCPUs (AMD EPYC, Intel Xeon).", "r²SCAN relaxation in our DFT code, 128 runs (166 atoms): 169 to 1,270 s each on 16 vCPUs (AMD EPYC, Intel Xeon).", "HSE06 single point in our DFT code, 3 runs (166 atoms): 434 to 578 s each on 16 vCPUs (AMD EPYC)."]}